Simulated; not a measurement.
{"formula": "Ca2La3NpN6", "space_group": "P-1", "property": "Bader charges", "method": {"name": "r²SCAN, with Bader's analysis of the density", "program": "our DFT code", "known_error": "In our tests on over 100 crystals, our DFT code's and VASP's mean charges of an element differed by 0.01 e in the median, and by about 0.3 e at most, in perchlorates, where our DFT code's match a calculation with all the electrons."}, "notes": ["Sites are numbered by element in the order of the structure's list, and are given only where an element's atoms differ by 0.05 e or more.", "A Bader charge is not an oxidation state: in a salt it's usually smaller, and in an alloy it also counts how the atoms share the space.", "Our own script averages the atoms' charges, and gives any maximum of the density on a bond between two like atoms of a non-metal or metalloid to those atoms.", "Electrons between the atoms, as in an electride, count as an atom's unless the density has a maximum there.", "The values leave out spin–orbit coupling.", "The remaining notes are on the crystal's structure and ground state.", "A partly filled 5f shell has several states in r²SCAN, and a calculation can end in one that is up to 0.1 eV per atom above the lowest, with another gap and another ranking of the magnetic orders. In our tests, r²SCAN's volumes for metals with moments on uranium, plutonium or americium ran from 6% too small to 15% too large. An order of the 5f electrons can distort a crystal far more here than it really does: in our tests it strained a cubic one by 3.5%.", "The ground state's moments on neptunium are the spins alone, without the orbital moments that spin–orbit coupling brings. The real moments on neptunium, and their order, may be quite different, and in many such metals they vanish.", "DFT can miss strong correlation in the 5f bands of neptunium, so the real states at the Fermi level may be quite different.", "r²SCAN can give a metal moments that are too large, or that the real one lacks, and can choose the wrong order."], "caution": "The crystal's structure or ground state is in some doubt; see the notes after the results.", "values": {"mean_charges_e": {"Ca": 1.47, "La": 1.77, "Np": 2.19, "N": -1.74}, "charges_of_unlike_sites_e": {"N1": -1.78, "N2": -1.65, "N3": -1.79}, "mean_basin_volumes_Å3": {"Ca": 12.8, "La": 19.7, "Np": 16.8, "N": 16.7}}, "structure": {"cell": {"a": 6.21, "b": 6.286, "c": 6.295, "alpha": 70.46, "beta": 60.47, "gamma": 80.17}, "sites": [["Ca", "2i", 0.3301, 0.5, 0.839], ["La", "1a", 0, 0, 0], ["La", "2i", 0.3313, 0.001, 0.3303], ["Np", "1g", 0, 0.5, 0.5], ["N", "2i", 0.0012, 0.247, 0.2722], ["N", "2i", 0.2752, 0.2928, 0.5709], ["N", "2i", 0.3127, 0.7505, 0.1088]], "relaxed_in": "r²SCAN", "starting_structure": "a calculated one from the Alexandria database"}, "ground_state": {"method": "r²SCAN", "program": "our DFT code", "energy_above_hull_meV_per_atom": 39, "magnetic_order": "ferromagnetic", "kind_of_order_is_decided_in_this_method": false}, "notes_on_the_results": {"notes": ["The remaining notes are on the crystal's structure and ground state.", "The crystal's relaxation began in space group C2/m with 12 atoms in the primitive cell, and didn't keep that symmetry.", "The magnetic order is undecided, since the lowest states are too close to rank with confidence.", "The ground state's bands, in r²SCAN, touch or overlap only slightly, and that functional can close a real gap."]}, "run_times": {"this_property": ["Our DFT code, r²SCAN single point with Bader charges (24 atoms, 256 k-points, spin-polarised): 6.5 min on 16 vCPUs (Intel Xeon)."]}}